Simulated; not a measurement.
{"fragment": "NHNH", "formula": "H2N2", "face": "β-Mo₂N(001)", "about": "Part of a network of reactions for the thermal atomic layer deposition of Mo2N on itself. The slab was cut from the crystal at rev-vdW-DF2's lattice (a = 4.244, c = 7.987 Å), and is 10.3 Å thick, with its lowest 67% of atoms held and Mo and N outermost. In rev-vdW-DF2 it had the lowest surface energy of 12 endings with the film's own formula, of 8 low-index faces that aren't polar, each in its smallest cell. In rev-vdW-DF2's tests of this slab with Cl, CO and an adatom, a finer k-mesh than the energies' moved an energy of adsorption by up to 0.03 eV (1.3%), a wider cell (where the site was the same) by 0.01 eV (0.4%), and more held layers by 0.01 eV (0.6%), where the percentages are of those energies' mean size. In rev-vdW-DF2 3.5% of the bulk crystal's phonon modes are imaginary, down to 125i cm⁻¹, so it may distort, though this slab didn't. By that functional's static energies this ending would take up more N wherever the film is stable, so a lone fragment here binds to a face that would probably be partly covered. Vibrations are taken on a rigid slab, so by the reduced mass the stretch of a bond to one of its N, other than H's, can be a quarter or more too low. The film is taken to be this form of the crystal, though it may grow in another, or be amorphous.", "method": "Plane-wave PAW DFT. rev-vdW-DF2 made the structures and vibrations, from starts that learned potentials proposed, and r²SCAN+rVV10, optB88-vdW and RPBE are single points on those structures. optB88-vdW is close kin to rev-vdW-DF2, so their agreement shows little, and RPBE has no dispersion, so it binds large fragments too weakly. A star marks what is adsorbed. Each fragment is alone in its cell on a clean face, where a film that grows is crowded and rough. Energies are electronic, with no zero-point energy unless they say so. The slab is Mo72N36, with its lowest 72 atoms held, in a cell of 1.08 nm² by 25 Å, with a dipole correction. Its k-mesh is 2×2 shifted for structures and 3×3 shifted for energies, which are extrapolated from a Gaussian smearing of 0.2 eV. Each energy had a search for lower electronic states. rev-vdW-DF2's also tested for a magnet, and the other methods have spin only where it found one. Free molecules and solids were relaxed in rev-vdW-DF2 too, in cells and meshes of their own, and each method has one cutoff for them and the slab. Atoms count as bonded within 1.22 times the sum of their covalent radii plus 0.1 Å, and hollows of different stacking aren't told apart. Wavenumbers are with the slab held still, so by the reduced mass the stretch of a bond to one of its atoms is too low, by up to about half where that atom is much the lighter.", "search": "The learned potential PET-MAD relaxed 40 starts, which were made by docking it at random sites. It then tried 16 changes to the lowest. Another learned potential relaxed 96 more starts. DFT relaxed 2 of the proposed structures.", "known_errors": ["Against 9 binding energies of H, O and small molecules on Ru, Rh and Ir, derived from measurements, the mean absolute error was 0.33 eV (29% of the mean size) in rev-vdW-DF2, 0.49 (43%) in r²SCAN+rVV10, 0.33 (29%) in optB88-vdW and 0.29 (25%) in RPBE. In rev-vdW-DF2, all of them were too strong. RPBE's error is mostly that of NH₃ and two alkanes, which it binds too weakly or not at all. In rev-vdW-DF2, 7 differences between them of over 0.2 eV (0.61 on average) were 25% off, and 100% had the right sign. So rev-vdW-DF2 missed our pass mark (0.2 eV and 25%, with differences under 50% off and 85% right in sign). Trends between faces are barely tested. No measured case had a halogen, a precursor or a large ligand, or was on Mo or a compound.", "A random 75 early fragments were searched again, about three times as hard and from another seed. In rev-vdW-DF2 that found a state over 0.1 eV lower (3% of a mean formation energy) in 6 of them, by at most 0.8 eV. The larger ones among them had had about 50 to 65 starts on PET-MAD, where later ones have 112."], "adsorption_energy_eV": {"reaction": "NHNH(g) → NHNH*", "rev-vdW-DF2": -3.62, "r²SCAN+rVV10": -3.81, "optB88-vdW": -3.58, "RPBE": -2.55, "range": "1.26 eV, 37% of their mean size (0.23 eV without RPBE)", "signs": "agree"}, "formation_energy_eV": {"reaction": "2 NH3(g) → NHNH* + 2 H2(g)", "rev-vdW-DF2": -0.37, "r²SCAN+rVV10": -0.23, "optB88-vdW": -0.4, "RPBE": 0.7, "range": "1.10 eV, 259% of their mean size (0.17 eV without RPBE)", "signs": "differ, but only by RPBE's"}, "desorption": {"about": "Whole, by detailed balance with an ideal gas, assuming that every collision sticks with no barrier, on 15 sites a nm². It may react sooner. The adsorbate's atoms vibrate harmonically on a rigid slab, with imaginary modes and those under 50 cm⁻¹ raised to that, which understates the entropy of what is loosely bound.", "°C": [200, 300, 400], "rev-vdW-DF2_zero_point_change_on_adsorbing_eV": 0.08, "free_energy_of_adsorption_at_10_Pa_eV": {"rev-vdW-DF2": [-2.28, -2.01, -1.74], "r²SCAN+rVV10": [-2.47, -2.2, -1.94], "optB88-vdW": [-2.24, -1.97, -1.7], "RPBE": [-1.21, -0.94, -0.67]}, "log10_rate_constant_per_s": {"rev-vdW-DF2": [-20.1, -13.5, -8.9], "r²SCAN+rVV10": [-22.2, -15.2, -10.4], "optB88-vdW": [-19.6, -13.2, -8.6], "RPBE": [-8.7, -4.1, -0.9], "range": [13.5, 11.1, 9.5], "range_without_RPBE": [2.6, 2.0, 1.8]}}, "in_rev-vdW-DF2": {"bonded": "N to 2 Mo (×2)", "bonds_to_the_slab_Å": {"N1–Mo(s)": [2.18, 2.21], "N3–Mo(s)": [2.18, 2.21]}, "own_bonds_Å": {"N1–H2": 1.03, "N1–N3": 1.44, "N3–H4": 1.03}, "bader_charge_e": -0.9, "bader_charges_e": {"N1": -0.81, "H2": 0.36, "N3": -0.81, "H4": 0.36}, "work_function_eV": {"clean": 4.15, "with_it": 3.74}, "d_band_centre_of_the_bonded_atoms_when_clean_eV": -0.3, "largest_move_of_a_slab_atom_Å": 0.12, "wavenumbers_cm-1": "294 323 406 450 469 554 628 949 1159 1319 3319 3338", "poses_and_their_eV_above_it_on_the_structures_mesh": [["N to 2 Mo (×2)", 0.0], ["N to 2 Mo; N to 1 Mo", 1.09]], "structure_Å": "N1 0.00 0.00 1.25; H2 -0.38 -0.01 2.20; N3 1.44 0.01 1.25; H4 1.82 0.01 2.20; Mo(s) -0.72 -1.40 -0.30; Mo(s) -0.73 1.43 -0.23; Mo(s) 2.17 1.40 -0.31; Mo(s) 2.17 -1.43 -0.23"}, "run_times": ["a search for a fragment's poses with the learned potential PET-MAD (112 atoms): 166 s on 16 vCPUs (AMD EPYC).", "relaxations with a learned potential, and not DFT (112 atoms): 14 s on one shared H100.", "rev-vdW-DF2 relaxation of a slab, 3 runs (108 to 112 atoms): 56 to 309 s each on 16 vCPUs (AMD EPYC, Intel Xeon).", "rev-vdW-DF2 single point on a slab, with a search for lower electronic states, 3 runs (108 to 112 atoms): 35 to 1,045 s each on 16 vCPUs (AMD EPYC, Intel Xeon).", "r²SCAN+rVV10 single point on a slab, with a search for lower electronic states, 2 runs (108 to 112 atoms): 332 to 907 s each on 16 vCPUs (Intel Xeon).", "optB88-vdW single point on a slab, with a search for lower electronic states, 2 runs (108 to 112 atoms): 93 to 247 s each on 16 vCPUs (Intel Xeon).", "RPBE single point on a slab, with a search for lower electronic states, 2 runs (108 to 112 atoms): 80 to 180 s each on 16 vCPUs (Intel Xeon).", "rev-vdW-DF2 force constants of an adsorbate by finite differences in the DFT code (112 atoms): 475 s on 16 vCPUs (AMD EPYC)."]}